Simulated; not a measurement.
{"formula": "Mg5MnI12", "space_group": "C2/m", "property": "electric field gradients and quadrupole couplings", "method": {"name": "r²SCAN+U+rVV10 (U = 1.7 eV on Mn)", "program": "dft", "known_error": "In our tests on 74 crystals, none a known magnet or with a U, 83 quadrupole couplings lay typically 10% from the measured ones, but small ones can be far off, and in four salts with nearly degenerate d orbitals Fe's Mössbauer splittings were mostly 1.6 to 3 times too large."}, "notes": ["The gradients are for atoms at rest. Vzz is the tensor's principal value of largest size. A coupling is the size of eQVzz/h, for the isotope's tabulated quadrupole moment Q (Stone, IAEA, INDC(NDS)-0833, 2021). A site's number counts its element's sites in the structure's order.", "Spin–orbit coupling is left out, which can move the gradients at and beside I. In our tests it moved some heavy elements' by next to nothing, and Bi's in Bi₂Se₃ by over half.", "The gradients are those of the magnetic state, whose order, uneven filling of the orbitals or slight distortion can give a site a gradient or an asymmetry that the structure's symmetry forbids. Where it makes a site's atoms differ, the largest is given. An NQR line leaves out the hyperfine field of that order, which would split it.", "The remaining notes are on the crystal's structure and ground state.", "In our tests on five chlorides and bromides, the gap in r²SCAN with a U was up to 1.5 eV too narrow.", "With spin–orbit coupling a gap in r²SCAN+U+rVV10 is usually too narrow, so it needn't be nearer the real one than the gap without.", "r²SCAN+U+rVV10 can choose the wrong magnetic order, or give one to a crystal that really has none."], "caution": "The crystal's structure or ground state is in some doubt; see the notes after the results.", "values": {"sites": {"Mg1": {"Vzz_1e21_V_per_m2": 0.0}, "Mg2": {"Vzz_1e21_V_per_m2": 0.0}, "Mg3": {"Vzz_1e21_V_per_m2": 0.0}, "Mn": {"Vzz_1e21_V_per_m2": -0.022, "asymmetry": 0.13, "isotope": "55Mn", "quadrupole_coupling_size_MHz": 0.177, "highest_NQR_line_MHz": 0.053}, "I1": {"Vzz_1e21_V_per_m2": -4.83, "asymmetry": 0.52, "Vzz_axis": "at 50° to its shortest bond (to Mg)", "isotope": "127I", "quadrupole_coupling_size_MHz": 80.4, "highest_NQR_line_MHz": 23.0}, "I2": {"Vzz_1e21_V_per_m2": -4.28, "asymmetry": 0.0, "Vzz_axis": "at 55° to its shortest bond (to Mg)", "isotope": "127I", "quadrupole_coupling_size_MHz": 71.2, "highest_NQR_line_MHz": 21.4}, "I3": {"Vzz_1e21_V_per_m2": -4.82, "asymmetry": 0.53, "Vzz_axis": "at 50° to its shortest bond (to Mg)", "isotope": "127I", "quadrupole_coupling_size_MHz": 80.3, "highest_NQR_line_MHz": 23.0}, "I4": {"Vzz_1e21_V_per_m2": -4.25, "asymmetry": 0.0, "Vzz_axis": "at 55° to its shortest bond (to Mg)", "isotope": "127I", "quadrupole_coupling_size_MHz": 70.8, "highest_NQR_line_MHz": 21.2}}}, "structure": {"cell": {"a": 7.191, "b": 12.459, "c": 13.974, "beta": 99.87}, "sites": [["Mg", "2a", 0, 0, 0], ["Mg", "4g", 0, 0.3333, 0], ["Mg", "4h", 0, 0.1667, 0.5], ["Mn", "2d", 0, 0.5, 0.5], ["I", "4i", 0.2072, 0, 0.6211], ["I", "4i", 0.3737, 0, 0.1213], ["I", "8j", 0.2069, 0.3334, 0.6211], ["I", "8j", 0.1263, 0.1667, 0.8788]], "relaxed_in": "r²SCAN+U+rVV10 (U = 1.7 eV on Mn)", "starting_structure": "a calculated one from the Alexandria database"}, "ground_state": {"method": "r²SCAN+U+rVV10", "program": "dft", "energy_above_hull_meV_per_atom": 0, "magnetic_order": "antiferromagnetic", "kind_of_order_is_decided_in_this_method": false}, "notes_on_the_results": {"notes": ["By Löwdin's projections, I1's p orbital along the axis of Vzz holds 1.89 electrons, and the two across it 1.86 each on average; I2's p orbital along the axis of Vzz holds 1.90 electrons, and the two across it 1.87 each on average; I3's p orbital along the axis of Vzz holds 1.89 electrons, and the two across it 1.86 each on average. These counts move charge from anions to cations, so they compare only between sites with like neighbours, and to about 0.03 electron. In our tests an imbalance of under 0.2 electron followed the gradient poorly.", "At Mg1, Mg2 and Mg3, Vzz is under 0.005 in size, and is counted as zero.", "The remaining notes are on the crystal's structure and ground state.", "The magnetic order is undecided, since the lowest states are too close to rank with confidence. The spins lie 7.2 Å or more apart and hardly couple, so they would be paramagnetic at all but the lowest temperatures.", "The ground state's band edges weren't searched for again with spin–orbit coupling, so its gap with that may be too wide."]}, "run_times": {"this_property": ["r²SCAN+U+rVV10 single point with electric field gradients (36 atoms, 40 k-points, spin-polarised): 2.3 min on 16 vCPUs (Intel Xeon).", "r²SCAN+U+rVV10 single point (36 atoms, 40 k-points, spin-polarised): 4.3 min on 16 vCPUs (Intel Xeon).", "Together these used 1.8 vCPU-hours."]}}